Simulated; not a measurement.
{"formula": "Zr5NbC6", "space_group": "C2/m", "property": "relaxed structure and formation energy", "method": {"name": "r²SCAN", "program": "dft", "known_error": "On alloys and other crystals with few anions or none in our tests, it missed measured formation enthalpies by 0.05 eV per atom and volumes by 1.5% on average. Its competing phases and elements may have used one too. Put on one zero, their energies agreed within 0.13 meV per atom in nine of ten, but about one magnetic run in fifty ended in another state."}, "notes": ["A learned potential took the relaxation's first steps, and DFT finished it. No distortion of lower symmetry was looked for, except any that an order of spins or orbitals brings, so the crystal may be unstable against one.", "The hull is built from a list of measured and predicted phases of these elements, in the same method. Most of those were relaxed by a learned potential and then loosely by DFT, which in a few left the potential's cell as it was.", "In our tests the cohesive energies of 22 transition metals missed by 0.4 eV per atom on average, and a compound carries its elements' errors in proportion.", "The states at the Fermi level are averaged over about 0.1 eV.", "A label such as Zr1 counts that element's sites, in the structure's order.", "The formation energy is relative to ω-Zr (lower in r²SCAN than its usual form), bcc Nb and graphite.", "Our list of phases has no other structure of this formula, so none was compared."], "structure": {"cell": {"a": 5.717, "b": 9.903, "c": 5.718, "beta": 109.47}, "sites": [["Zr", "2a", 0, 0, 0], ["Zr", "4g", 0, 0.3333, 0], ["Zr", "4h", 0, 0.1664, 0.5], ["Nb", "2d", 0, 0.5, 0.5], ["C", "4i", 0.2554, 0, 0.7461], ["C", "8j", 0.2451, 0.3366, 0.7453]], "relaxed_in": "r²SCAN", "before_relaxation": {"source": "a calculated one from the Alexandria database", "space_group": "C2/m", "cell": {"a": 5.738, "b": 9.935, "c": 5.736, "beta": 109.51}, "sites": [["Zr", "2a", 0, 0, 0], ["Zr", "4g", 0, 0.3331, 0], ["Zr", "4h", 0, 0.1665, 0.5], ["Nb", "2d", 0, 0.5, 0.5], ["C", "4i", 0.255, 0, 0.7463], ["C", "8j", 0.2453, 0.3363, 0.7454]]}}, "values": {"formation_energy_eV_per_atom": -0.957, "energy_above_hull_meV_per_atom": 0, "cohesive_energy_eV_per_atom": 7.67, "band_gap_eV": 0.0, "states_at_fermi_level_per_eV_per_atom": 0.18, "unenhanced_sommerfeld_coefficient_mJ_per_K2_per_mol_of_atoms": 0.43, "density_g_per_cm3": 6.76, "volume_Å3_per_atom": 12.72, "magnetic_order": "none", "dimensions_of_bonding": 3, "is_polar": false, "nearest_neighbours_Å": {"Nb–C": 2.29, "Zr–C": 2.33}, "neighbours": {"Zr1": "6 C (4 at 2.33 and 2 at 2.38 Å), 10 Zr at 3.30 Å and 2 Nb at 3.30 Å [ZrC₆ octahedron]", "Zr2": "6 C (4 at 2.33 and 2 at 2.38 Å), 10 Zr at 3.30 Å and 2 Nb at 3.30 Å [ZrC₆ octahedron]", "Zr3": "6 C at 2.34 Å, 9 Zr at 3.30 Å and 3 Nb at 3.30 Å [ZrC₆ octahedron]", "Nb": "6 C at 2.29 Å and 12 Zr at 3.30 Å [NbC₆ octahedron]", "C1": "1 Nb at 2.29 Å and 5 Zr (2 at 2.33, 2 at 2.34 and 1 at 2.38 Å)", "C2": "1 Nb at 2.29 Å and 5 Zr (2 at 2.33, 2 at 2.34 and 1 at 2.38 Å)"}, "lowest_mixture_of_other_formulas": [{"formula": "ZrC", "space_group": "Fm-3m", "share_of_atoms": 0.667, "formation_energy_eV_per_atom": -1.003, "structure_is_from": "the Materials Project"}, {"formula": "ZrNbC2", "space_group": "R-3m", "share_of_atoms": 0.333, "formation_energy_eV_per_atom": -0.845, "structure_is_from": "the Materials Project"}], "energy_above_that_mixture_meV_per_atom": -7}, "notes_on_the_results": {"notes": ["The relaxed crystal is itself among the listed phases, one from Alexandria.", "No lower state came from starting with parallel spins."]}, "run_times": {"relaxation_and_ground_state": ["The learned potential PET-MAD, first guess at the structure, which DFT may not use (12 atoms): 13 s on 4 vCPUs (AMD EPYC).", "r²SCAN single point, 2 runs (12 atoms): 10 s (6×6×6 k-mesh, light settings) and 11 s (4×4×4 k-mesh, spin-polarised) on 4 vCPUs (AMD EPYC).", "r²SCAN single point, 3 runs (12 atoms): from 7 s (6×6×6 k-mesh, spin-polarised, light settings) to 10 s (576 k-points) on 16 vCPUs (AMD EPYC), summing to 25 s.", "r²SCAN relaxation, 2 runs (12 atoms): 8 s (576 k-points, 3 steps) and 9 s (294 k-points, 5 steps) on 16 vCPUs (AMD EPYC).", "r²SCAN single point with band energies (12 atoms, 288 k-points, bands at 454 k-points): 15 s on 16 vCPUs (AMD EPYC).", "Together these used 17 vCPU-minutes."]}}